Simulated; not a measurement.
{"formula": "Tl4Sc3NpTe8", "space_group": "R-3m", "property": "Bader charges", "method": {"name": "r²SCAN+rVV10, with Bader's analysis of the density", "program": "our DFT code", "known_error": "In our tests on over 100 crystals, our DFT code's and VASP's mean charges of an element differed by 0.01 e in the median, and by about 0.3 e at most, in perchlorates, where our DFT code's match a calculation with all the electrons."}, "notes": ["A Bader charge is not an oxidation state: in a salt it's usually smaller, and in an alloy it also counts how the atoms share the space.", "Our own script averages the atoms' charges, and gives any maximum of the density on a bond between two like atoms of a non-metal or metalloid to those atoms.", "The values leave out spin–orbit coupling.", "The remaining notes are on the crystal's structure and ground state.", "A partly filled 5f shell has several states in r²SCAN, and a calculation can end in one that is up to 0.1 eV per atom above the lowest, with another gap and another ranking of the magnetic orders.", "The ground state's moments on neptunium are the spins alone, without the orbital moments that spin–orbit coupling brings. The real moments on neptunium, and their order, may be quite different, or they may vanish.", "The ground state's band edges weren't searched for again with spin–orbit coupling, so its gap with that may be too wide. The ground state's two gaps alone don't show whether spin–orbit coupling has inverted the bands.", "With spin–orbit coupling a gap in r²SCAN+rVV10 is usually too narrow, unless the bands are inverted, so it needn't be nearer the real one than the gap without.", "r²SCAN+rVV10 can choose the wrong magnetic order, or give one to a crystal that really has none."], "caution": "The crystal's structure or ground state is in some doubt; see the notes after the results.", "values": {"mean_charges_e": {"Tl": 0.49, "Sc": 1.69, "Np": 1.62, "Te": -1.08}, "mean_basin_volumes_Å3": {"Tl": 31.5, "Sc": 12.3, "Np": 23.2, "Te": 41.3}}, "structure": {"cell": {"a": 8.615, "c": 24.106}, "sites": [["Tl", "3a", 0, 0, 0], ["Tl", "9e", 0.5, 0, 0], ["Sc", "9d", 0.5, 0, 0.5], ["Np", "3b", 0, 0, 0.5], ["Te", "6c", 0, 0, 0.2343], ["Te", "18h", 0.1589, 0.8411, 0.0966]], "relaxed_in": "r²SCAN+rVV10", "starting_structure": "a calculated one from the Alexandria database"}, "ground_state": {"method": "r²SCAN+rVV10", "program": "our DFT code", "energy_above_hull_meV_per_atom": 13, "magnetic_order": "antiferromagnetic", "kind_of_order_is_decided_in_this_method": false}, "notes_on_the_results": {"notes": ["The remaining notes are on the crystal's structure and ground state.", "The magnetic order is undecided, since the lowest states are too close to rank with confidence.", "In r²SCAN+rVV10, a gap as narrow as this crystal's is often half the real one, or less."]}, "run_times": {"this_property": ["Our DFT code, r²SCAN+rVV10 single point with Bader charges (32 atoms, 54 k-points, spin-polarised): 2.8 min on 16 vCPUs (Intel Xeon)."]}}